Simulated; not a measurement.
{"formula": "BaSn5Te6", "space_group": "C2/m", "property": "band gap under pressure", "method": {"name": "r²SCAN+rVV10, from cells of slightly less and more volume with the shape and atoms relaxed, at 0 K", "program": "dft", "known_error": "In our tests of r²SCAN on nine mostly stiff crystals without moments, the gap's dE/d ln V was on average 1.0 eV from the measured one and its dE/dP 7 meV per GPa, though a soft crystal's error per GPa can be many times that."}, "notes": ["The slopes leave out spin–orbit coupling, which can change them.", "The remaining notes are on the crystal's structure and ground state.", "Without spin–orbit coupling, a narrow gap in r²SCAN+rVV10 of a compound of Sb, Te, Hg or Tl can be too wide as well as too narrow.", "With spin–orbit coupling a gap in r²SCAN+rVV10 is usually too narrow, so it needn't be nearer the real one than the gap without."], "values": {"gap_slope_with_pressure_meV_per_GPa": -63.6, "gap_slope_with_log_volume_eV": 2.6, "least_direct_gap_slope_with_log_volume_eV": 2.6, "hydrostatic_bulk_modulus_GPa": 40.9}, "structure": {"cell": {"a": 7.958, "b": 13.688, "c": 7.897, "beta": 109.41}, "sites": [["Ba", "2a", 0, 0, 0], ["Sn", "2d", 0, 0.5, 0.5], ["Sn", "4g", 0, 0.3349, 0], ["Sn", "4h", 0, 0.1647, 0.5], ["Te", "4i", 0.267, 0, 0.747], ["Te", "8j", 0.2378, 0.3254, 0.7396]], "relaxed_in": "r²SCAN+rVV10", "starting_structure": "a calculated one from the Alexandria database"}, "ground_state": {"method": "r²SCAN+rVV10", "program": "dft", "energy_above_hull_meV_per_atom": 41, "band_gap_eV": 0.58, "band_gap_with_spin_orbit_eV": 0.45, "magnetic_order": "none"}, "notes_on_the_results": {"notes": ["With 2% less and more volume (steps of 0.02 in ln V), and the shape and atoms relaxed, the pressure changes by +0.87 and −0.77 GPa, which is a bulk modulus of 40.9 GPa. Each 1% of volume changes a by 0.38%, b by 0.29% and c by 0.32%, and the angles too.", "The r²SCAN+rVV10 gap changes by −52 meV when squeezed and by +52 meV when stretched, so dE/d ln V is 2.60 eV and dE/dP is −63.6 meV per GPa.", "The gap stays direct, so the least direct gap has nearly the same slope."]}, "run_times": {"this_property": ["r²SCAN+rVV10 relaxation in a fixed cell, 7 runs (12 atoms, 96 k-points): from 19 s (4 steps) to 27 s (5 steps) on 16 vCPUs (AMD EPYC), summing to 2.7 min.", "r²SCAN+rVV10 single point with band energies, 3 runs (12 atoms, 4×4×4 k-mesh, bands at 48 k-points): 11 to 13 s each on 16 vCPUs (AMD EPYC), summing to 36 s.", "Together these used 52 vCPU-minutes."]}}